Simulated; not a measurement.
{"formula": "ScNbB4", "space_group": "Immm", "property": "dilute substitutional solute", "of": {"solute": "Zn"}, "method": {"name": "r²SCAN supercell, relaxed in a fixed cell and corrected for its strain", "program": "dft", "known_error": "In pure non-magnetic metals, plain r²SCAN missed 22 measured heats of solution by 0.13 eV on average and up to 0.5, 32 changes of volume by 0.6 Å³ and up to 3.8, with transition metals' the worst, and 18 bindings with a vacancy by 0.07 eV and up to 0.2, and all three heats at saturation were 0.3 to 0.7 eV too high; no compound was checked."}, "notes": ["One atom of Zn took the place of one of Sc or Nb or B in a supercell of 96 atoms that repeats every 10.7 Å, and the atoms were relaxed in the fixed cell. Each of three unlike sites was calculated."], "values": {"replaces": "Sc", "heat_of_solution_from_its_element_eV": 1.23, "chemical_potential_of_the_replaced_atom_for_that_heat_from_its_element_eV": -3.29, "heat_of_solution_at_saturation_eV": 1.23, "change_of_volume_Å3_per_solute_atom": -1.9}, "structure": {"cell": {"a": 3.1, "b": 5.367, "c": 6.822}, "sites": [["Sc", "2a", 0, 0, 0], ["Nb", "2c", 0.5, 0.5, 0], ["B", "8l", 0, 0.3347, 0.2512]], "relaxed_in": "r²SCAN", "starting_structure": "a calculated one, made by putting other elements into a structure from the Materials Project or the Crystallography Open Database and relaxing it with the learned potential PET-OMat"}, "ground_state": {"method": "r²SCAN", "program": "dft", "energy_above_hull_meV_per_atom": 16, "magnetic_order": "none"}, "notes_on_the_results": {"notes": ["Its heat of solution on Sc is 1.23 eV, counted from hcp Zn (space group P6_3/mmc). That is for the growth of the host that favours the solute most, with a chemical potential, counted from the element at 0 K, of −3.29 eV for Sc, in equilibrium with elemental B and solid Nb₅B₁₂ from our own calculations. The heat would be 1.32 eV on Nb and 2.11 eV on B, in the growth that favours each. So those differences needn't be site preferences. The Zn prefers the site of Sc to that of Nb by 0.49 eV where the host is grown poorest in Sc, the site of Nb to that of Sc by 0.33 eV where it is poorest in Nb, and the site of B to that of Nb by 1.50 eV where it is poorest in B. None of the compounds of Zn that were calculated would form first in that growth, so the heat at saturation is the same. The higher the heat at saturation, the less dissolves.", "With the Zn on Sc, relaxing moves the nearest atoms: 12 B by under 0.01 Å. The Zn stays on the site, and as nearest neighbours has 12 B at 2.46 to 2.49 Å. By the cell's stress and the host's bulk modulus, each atom of Zn would shrink the crystal by 1.9 Å³, or 20% of a mean atom's volume. This state has no moments, and no run started with one on the solute.", "On Nb the Zn would change the volume by +0.3 Å³, and has 12 B at 2.48 Å. On B it would change the volume by +10.2 Å³, and has 3 B at 1.96 Å.", "No site between the atoms was calculated. Each cell was relaxed again after the Zn had been pushed 0.3 Å off its place, so that no symmetry could hold it. That gained no more than 0.02 eV. A lower form may still have been missed. Zero-point motion and the entropy of vibrations are left out.", "The remaining notes are on the crystal's structure and ground state.", "The crystal lies 16 meV per atom above another structure of this formula, one from our own calculations in space group P6/mmm."]}, "run_times": {"this_property": ["Choice of a supercell: 2 s on 16 vCPUs (AMD EPYC).", "r²SCAN single point, 9 runs: from 21 s (6 atoms, 3,072 k-points) to 5.2 min (96 atoms, 192 k-points) on 16 vCPUs (Intel Xeon), summing to 14 min.", "r²SCAN relaxation in a fixed cell, 9 runs (96 atoms, 3×3×3 k-mesh): from 22 s (4 steps) to 2.4 min (5 steps) on 16 vCPUs, summing to 9.7 min.", "Together these used 6.4 vCPU-hours.", "Its runs, timed or not, include those on the perfect crystal, but not any shared ones behind its elements' energies and its competing phases."]}}